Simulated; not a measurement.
{"formula": "As2Se3", "space_group": "Pnma", "property": "dielectric response", "method": {"name": "r²SCAN perturbation theory for the field, and r²SCAN+rVV10 finite displacements for the vibrations, at 0 K", "program": "dft", "known_error": "In our tests against measurements, in r²SCAN, electronic permittivities of main-group and closed-shell compounds were typically 4% too high (65 crystals), and static ones over 40 were from 6 to 130% too high, the largest worst (8, mostly measured at room temperature)."}, "notes": ["Those differ slightly, which adds to the error of any difference between the runs, and can by itself fail a check.", "In our tests on crystals that have gaps under 1.5 eV and no Pb or Bi, the electronic permittivity was up to 40% off.", "The indices and the reflectance, at normal incidence, hold well below the gap and above the vibrations, and the polarisability is by Clausius and Mossotti's relation. A single permittivity is a mean over directions, and the single index and the reflectance follow from the mean electronic permittivity. The principal indices are listed lowest first, and the birefringence is their spread.", "Tensors have x along a and y in the plane of a and b, and a Born tensor is that of the atom at its site's listed position, with a row for each direction of the field. An element's sites are numbered in the structure's order.", "The listed frequencies are harmonic, at Γ and transverse, with each degenerate set given once. Stability away from Γ wasn't calculated."], "caution": "Some of these results are doubtful; see the notes after them.", "values": {"static_permittivity": 89.3, "electronic_permittivity": 14.3, "ionic_permittivity": 75.0, "refractive_index": 3.79, "principal_refractive_indices": [2.942, 3.852, 4.419], "birefringence": 1.478, "reflectance_below_the_gap": 0.339, "electronic_polarisability_Å3_per_formula_unit": 24.3, "static_permittivity_tensor": [[10.2, 0, 0], [0, 223, 0], [0, 0, 34.5]], "electronic_permittivity_tensor": [[8.65, 0, 0], [0, 19.5, 0], [0, 0, 14.8]], "born_charges_e": [{"site": "As1", "mean": 3.16, "tensor": [[0.53, 0, -0.4], [0, 4.47, 0], [1.2, 0, 4.49]]}, {"site": "As2", "mean": 4.06, "tensor": [[1.6, 0, 0.95], [0, 7.41, 0], [1.01, 0, 3.17]]}, {"site": "Se1", "mean": -2.51, "tensor": [[-1.04, 0, 0.93], [0, -3.73, 0], [1.11, 0, -2.77]]}, {"site": "Se2", "mean": -2.26, "tensor": [[-0.52, 0, 0.56], [0, -3.9, 0], [-0.67, 0, -2.38]]}, {"site": "Se3", "mean": -2.45, "tensor": [[-0.57, 0, -0.31], [0, -4.25, 0], [-0.13, 0, -2.52]]}], "infrared_active_frequencies_cm-1": [32, 36, 38, 52, 62, 79, 85, 92, 97, 99, 126, 146, 150, 177, 191, 192, 236, 238, 252, 256, 279, 280], "permittivity_that_each_adds": [0.08, 54.3, 2.43, 0.0, 0.02, 0.13, 1.74, 12.4, 0.01, 0.35, 0.11, 0.36, 0.02, 1.06, 0.2, 1.45, 0.02, 0.17, 0.04, 0.0, 0.03, 0.01], "other_optical_frequencies_cm-1": [11, 42, 47, 48, 49, 51, 56, 58, 72, 73, 91, 96, 98, 103, 104, 114, 114, 115, 119, 124, 125, 125, 137, 137, 176, 179, 180, 194, 195, 241, 241, 249, 257, 263, 264], "highest_polar_longitudinal_frequency_cm-1": 281}, "measured": ["Measured on As2Se3 (phase not stated): electronic permittivity 8.8 (along c, 300 K).", "Measured on As2Se3 (phase not stated): electronic permittivity 10.5 (along a, 300 K).", "Measured on As40Se60 (amorphous): refractive index 2.81 (at 1500 nm).", "Measured on As2Se3 (amorphous): refractive index 2.7728 (at 12000 nm).", "Measured on As2Se3 (amorphous): refractive index 2.9 (at 1060 nm, 298 K).", "Measured on As2Se3 (amorphous, vitreous): static permittivity 9.7 (at 36 GHz).", "Measured on As2Se3 (amorphous): static permittivity 8.87 (298 K, at wavelength 10^8 um (about 3 MHz))."], "structure": {"cell": {"a": 11.735, "b": 3.711, "c": 11.447}, "sites": [["As", "4c", 0.0521, 0.25, 0.1738], ["As", "4c", 0.3696, 0.25, 0.9599], ["Se", "4c", 0.0564, 0.25, 0.6239], ["Se", "4c", 0.2081, 0.25, 0.313], ["Se", "4c", 0.3675, 0.25, 0.5557]], "relaxed_in": "r²SCAN+rVV10", "starting_structure": "a calculated one from the Open Quantum Materials Database"}, "ground_state": {"method": "r²SCAN+rVV10", "program": "dft", "energy_above_hull_meV_per_atom": 34, "magnetic_order": "none"}, "notes_on_the_results": {"notes": ["The least direct gap is only 0.95 eV in r²SCAN+rVV10, whose gaps are usually too narrow, so the electronic permittivity and the figures that grow with it may be too large. In our tests r²SCAN's ε∞ was 7% above measurement in GaAs, but 29% in Cu₂O, whose band edge has d states.", "Of the 75.0 that the ions add to the mean permittivity, 54.3 comes from the vibration at 36 cm⁻¹ (kinetic energy 78% As and 22% Se) and 12.4 from that at 92 cm⁻¹ (64% Se and 36% As). The polar vibrations' mean frequency, weighted by what each adds and taken over inverse squares, is 41 cm⁻¹.", "The lowest optical vibration's kinetic energy is 50% As and 50% Se, and the highest one's 55% As and 45% Se.", "The lowest frequency is too near zero to tell whether the crystal would distort, since for such a vibration a real one under 20 cm⁻¹ can't be told from an imaginary one.", "The structure's symmetry forbids piezoelectricity.", "The remaining notes are on the crystal's structure and ground state.", "The crystal lies 34 meV per atom above another structure of this formula, a measured one (COD 9011471) in space group P2_1/c, whose strongest bonds, judged by their lengths, form layers.", "At its size, the gap in r²SCAN+rVV10 is typically 20 to 40% too narrow, by our tests, and can be under half the real one."]}, "run_times": {"this_property": ["r²SCAN+rVV10 finite-difference Γ-point phonons with their ground state, 2 runs (20 atoms): 2.5 min (48 k-points) and 19 min (180 k-points) on 16 vCPUs.", "r²SCAN DFPT permittivity and Born charges with their ground state (20 atoms, 48 k-points, 400-point k-mesh for the field's response in a reduced basis): 22 min on 16 vCPUs (AMD EPYC).", "r²SCAN DFPT permittivity and Born charges with their ground state (20 atoms, 180 k-points, further k-points of its own for the field's response): 6.8 min on 16 vCPUs (AMD EPYC).", "Together these used 13 vCPU-hours."]}}